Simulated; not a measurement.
{"material": "amorphous SiO₂/largely crystalline HfO₂ with an oxide layer of 50% Tb and 50% Ti", "family": "dipole layers between amorphous silica and largely crystalline hafnia", "design": {"dopant": "Tb", "codopant": "Ti", "share": 50}, "added_cations_1e14_per_cm2": {"Tb": 3.63, "Ti": 3.63}, "method": "Learned potentials made this structure. NEP89 quenched the two films, and PET-MAD relaxed them, and then, with every mass set to 25 u, melted the middle of the stack at 5000 K, held it at 3200 K for 4.5 ps, cooled it to 1400 K in 9 ps and then to 100 K, and relaxed it. r²SCAN in our DFT code at 500 eV (PAW, Γ point, dipole correction) then relaxed it for up to 12 steps, towards 0.12 eV/Å. Atoms tagged 0 stayed where the potentials put them, and those tagged 2 moved as one body. The undoped stacks' and crystalline oxides' values were calculated beforehand in our DFT code, with the same PAW files. A threshold shift is the vacuum step of a blank, which is the same stack with a layer of HfO₂, less this stack's. The learned potential is poor for open 4f shells, so it melted Y in place of Tb, and only the DFT relaxation tells the two apart. There Tb is trivalent, with its 4f electrons held in the core, so their levels are left out of the gap.", "check_against_measurements": "This method missed its check: for six elements, differences between mean shifts were 0.32 V off, where 0.25 was allowed and predicting no change gives 0.44. That supports a large change's direction, and not its size. The other quantities are unchecked. No measured shift was compared for Tb. Measured with Ti alone, in other stacks: about +0.25 V for 1 nm of its oxide (Maeng et al., Applied Physics Letters 96, 082905, 2010).", "limits": "There is no silicon channel, gate metal or fixed charge, and the layer was put at the interface by hand. The potentials have no explicit long-range electrostatics. PET-MAD's energies favour large dipoles more than r²SCAN's do, so it probably exaggerates differences between layers. The slab's free faces can set its gap. The melt's height is fixed by an assumed volume for each oxide, which the added thickness mostly repeats.", "note": "This is one small glass. Its step scatters from glass to glass by 0.6 to 1.2 V, depending on the layer, so only the mean of many is a prediction. A state's shares are as our DFT code divides it among the atoms, and another division would give other shares.", "caution": "Some of these results are doubtful; see the notes after them.", "zero_of_the_shifts": "The blank only adds HfO₂ to HfO₂, which should shift nothing, yet its vacuum step lies 0.26 ± 0.05 V from that of the stack with no layer, for an unknown cause. So the zero of these shifts is unsure by about that much, and those from the blank were mostly more negative than the measured ones. This layer's mean shift is negative from the blank and positive from the stack with no layer, so the calculation doesn't show which way it moves a threshold.", "threshold_shift_of_all_cells_V": {"mean": -0.234, "standard_error": 0.068, "cells": 128, "mean_from_the_stack_with_no_layer": 0.031}, "r2SCAN": {"vacuum_step_hafnia_less_silica_eV": -1.031, "slab_gap_eV": 3.08, "highest_filled_state_shares": {"O": 0.95, "Si": 0.0, "Hf": 0.04, "Ti": 0.0, "Tb": 0.0}, "lowest_empty_state_shares": {"O": 0.19, "Si": 0.0, "Hf": 0.04, "Ti": 0.77, "Tb": 0.0}, "threshold_shift_V": -0.14, "largest_force_left_eV_per_angstrom": 0.058, "dopants": {"Tb": {"effective_coordination_number": 5.04, "oxygen_bond_angstrom": 2.244, "share_of_its_oxygens_on_Si": 0.53, "share_of_its_oxygens_on_Hf": 0.53}, "Ti": {"effective_coordination_number": 4.6, "oxygen_bond_angstrom": 1.898, "share_of_its_oxygens_on_Si": 0.11, "share_of_its_oxygens_on_Hf": 0.83}}, "Si_O_Si_bridges": 41, "oxygens_on_one_Si": 14, "O_O_bonds": 0}, "structure_from_the_learned_potentials": {"cell_angstrom": [10.5, 10.5, 29.0], "elements": "O O O O O Si Si O O O O O O O Si O O Si O O O Si Si Si Si O O Si O O O Si O Si O O O O O O O Si O O O Si O Si O O Si Si O O Si O Si O O Si Si O O O Si O Si O O Si O Si Hf Hf Hf Hf Hf O O O O Hf O O Hf O Hf Hf Hf O O O O Hf O Hf O O O O O O O O O O O O O O O Hf Hf O Hf O Hf O O O Hf O Hf O O O O Hf O Hf O Hf Hf Hf O O O O O O O O O Hf O O Ti O Tb O O Ti O O O O Ti Tb O O Tb Tb O Ti O O", "tags": "1110111100111110000111101000101100000110110110000100000100101100011000012121212121222121221112221112222122112112122122121111221111112122122122111111111111111111111111", "positions_angstrom": [[2.087, 8.485, 13.742], [2.34, 7.994, 10.846], [2.235, 4.528, 10.028], [6.349, 4.383, 5.799], [7.035, 8.947, 9.367], [1.897, 7.565, 12.377], [2.808, 3.193, 10.753], [5.909, 2.03, 12.911], [3.03, 7.819, 6.152], [0.044, 4.913, 8.53], [8.172, 1.12, 15.436], [8.318, 1.771, 11.87], [9.418, 9.429, 14.701], [8.435, 9.011, 11.778], [3.724, 5.048, 13.059], [4.617, 9.996, 6.32], [5.6, 1.878, 5.806], [1.66, 4.864, 8.586], [2.139, 3.711, 7.554], [0.213, 7.423, 12.351], [6.149, 7.966, 11.74], [6.675, 1.631, 11.579], [2.472, 8.981, 9.488], [7.954, 4.515, 6.064], [6.968, 9.129, 10.98], [3.749, 8.804, 8.501], [10.024, 2.492, 7.485], [2.183, 3.877, 5.933], [6.296, 2.593, 10.267], [4.959, 3.397, 7.879], [10.427, 0.342, 9.921], [8.981, 3.245, 11.556], [3.728, 3.622, 5.503], [8.817, 10.15, 6.2], [9.662, 0.844, 5.468], [1.021, 2.878, 5.338], [1.15, 9.013, 8.498], [6.363, 0.089, 11.236], [6.406, 6.414, 9.264], [2.187, 6.271, 7.991], [10.284, 3.853, 12.288], [1.223, 0.635, 10.881], [5.723, 0.973, 8.278], [9.785, 8.205, 9.834], [2.522, 10.439, 10.191], [6.803, 7.678, 8.351], [1.872, 5.429, 5.524], [10.202, 9.527, 8.982], [5.679, 7.827, 7.182], [4.453, 8.097, 15.147], [5.149, 3.364, 6.251], [10.038, 2.383, 5.858], [9.385, 9.998, 7.701], [8.171, 4.303, 7.679], [5.798, 0.552, 6.696], [3.805, 2.31, 9.842], [9.48, 3.697, 8.427], [8.848, 3.365, 5.318], [6.326, 6.54, 15.9], [4.233, 8.568, 6.987], [9.432, 7.797, 11.337], [9.074, 3.32, 9.941], [7.244, 10.468, 6.317], [8.555, 5.945, 5.547], [9.135, 7.288, 6.267], [1.566, 2.2, 11.056], [5.21, 2.306, 9.057], [8.223, 7.359, 7.625], [0.26, 7.228, 6.444], [1.817, 6.752, 6.48], [8.934, 8.699, 5.465], [8.389, 10.026, 15.836], [0.794, 1.437, 23.246], [4.545, 5.051, 19.511], [3.389, 3.187, 22.161], [9.507, 8.567, 18.918], [8.637, 6.687, 22.138], [0.806, 2.999, 19.583], [2.272, 4.936, 21.866], [10.168, 6.082, 15.354], [7.518, 4.938, 21.853], [10.098, 2.516, 16.115], [4.76, 3.191, 23.635], [7.202, 10.181, 23.671], [6.054, 1.435, 23.257], [9.105, 4.718, 17.709], [3.39, 6.689, 22.158], [7.41, 3.283, 18.279], [8.635, 10.187, 22.137], [1.946, 3.185, 23.682], [8.792, 10.238, 19.993], [9.183, 6.71, 19.945], [0.83, 1.552, 17.554], [6.054, 4.937, 23.255], [10.004, 3.187, 23.613], [0.798, 4.934, 23.248], [0.431, 1.49, 14.717], [7.924, 6.281, 14.071], [0.644, 9.998, 19.139], [4.799, 1.443, 21.676], [4.8, 8.437, 21.674], [7.203, 6.687, 23.669], [1.945, 6.687, 23.675], [1.24, 5.219, 18.608], [7.518, 8.436, 21.85], [10.046, 1.44, 21.656], [3.221, 1.635, 18.062], [9.038, 3.9, 14.884], [10.047, 8.441, 21.658], [3.284, 8.78, 17.63], [3.708, 3.225, 20.093], [6.056, 8.434, 23.253], [8.174, 5.653, 16.108], [7.202, 3.188, 23.671], [0.798, 8.438, 23.246], [6.405, 4.664, 19.244], [3.387, 10.19, 22.158], [4.758, 10.19, 23.63], [1.069, 3.877, 16.555], [1.944, 10.188, 23.679], [2.107, 10.452, 17.899], [8.106, 7.269, 17.556], [4.563, 1.498, 19.564], [6.094, 9.069, 18.66], [10.005, 6.688, 23.612], [4.758, 6.689, 23.634], [0.34, 7.522, 17.716], [4.378, 8.356, 19.348], [3.61, 4.303, 17.858], [9.547, 5.403, 13.358], [5.083, 6.786, 18.111], [10.019, 4.885, 19.577], [8.636, 3.188, 22.138], [9.98, 1.324, 19.37], [2.271, 1.439, 21.863], [10.047, 4.935, 21.66], [3.712, 4.451, 14.53], [2.274, 8.441, 21.865], [4.797, 4.942, 21.675], [3.562, 10.208, 19.876], [10.002, 10.193, 23.612], [7.518, 1.436, 21.86], [7.848, 4.171, 12.362], [0.66, 10.142, 14.202], [6.198, 1.784, 18.632], [0.874, 10.45, 12.281], [2.854, 8.281, 15.73], [8.726, 6.362, 11.497], [6.265, 7.723, 13.965], [8.998, 9.757, 17.31], [8.94, 2.007, 17.763], [6.497, 7.96, 17.255], [3.516, 6.697, 20.096], [1.842, 9.912, 15.909], [3.613, 3.812, 11.998], [5.132, 5.852, 12.875], [1.934, 3.29, 18.12], [4.475, 5.388, 16.233], [8.749, 3.202, 19.987], [6.982, 9.15, 15.702], [6.594, 5.727, 11.209], [7.158, 2.766, 14.432], [2.474, 6.099, 12.74], [0.82, 6.018, 16.884], [6.788, 3.982, 16.359], [2.442, 6.539, 16.15]]}, "structure_after_r2SCAN": {"cell_angstrom": [10.5, 10.5, 29.0], "elements": "O O O O O Si Si O O O O O O O Si O O Si O O O Si Si Si Si O O Si O O O Si O Si O O O O O O O Si O O O Si O Si O O Si Si O O Si O Si O O Si Si O O O Si O Si O O Si O Si Hf Hf Hf Hf Hf O O O O Hf O O Hf O Hf Hf Hf O O O O Hf O Hf O O O O O O O O O O O O O O O Hf Hf O Hf O Hf O O O Hf O Hf O O O O Hf O Hf O Hf Hf Hf O O O O O O O O O Hf O O Ti O Tb O O Ti O O O O Ti Tb O O Tb Tb O Ti O O", "tags": "1110111100111110000111101000101100000110110110000100000100101100011000012121212121222121221112221112222122112112122122121111221111112122122122111111111111111111111111", "positions_angstrom": [[1.854, 8.565, 13.678], [2.265, 8.037, 10.844], [2.242, 4.548, 10.02], [6.349, 4.383, 5.799], [6.991, 8.994, 9.296], [1.724, 7.617, 12.342], [2.818, 3.217, 10.741], [5.729, 2.039, 12.806], [3.03, 7.819, 6.152], [0.044, 4.913, 8.53], [7.908, 1.38, 15.262], [8.219, 1.804, 11.865], [9.083, 9.629, 14.54], [8.285, 9.013, 11.714], [3.531, 5.12, 13.04], [4.617, 9.996, 6.32], [5.6, 1.878, 5.806], [1.66, 4.864, 8.586], [2.139, 3.711, 7.554], [0.048, 7.45, 12.282], [5.953, 8.034, 11.614], [6.595, 1.656, 11.537], [2.464, 9.004, 9.484], [7.954, 4.515, 6.064], [6.844, 9.166, 10.893], [3.749, 8.804, 8.501], [10.024, 2.492, 7.485], [2.183, 3.877, 5.933], [6.288, 2.624, 10.222], [4.959, 3.397, 7.879], [10.43, 0.377, 9.864], [8.863, 3.278, 11.536], [3.728, 3.622, 5.503], [8.817, 10.15, 6.2], [9.662, 0.844, 5.468], [1.021, 2.878, 5.338], [1.15, 9.013, 8.498], [6.268, 0.126, 11.166], [6.39, 6.437, 9.273], [2.187, 6.271, 7.991], [10.116, 3.938, 12.304], [1.211, 0.682, 10.833], [5.723, 0.973, 8.278], [9.724, 8.224, 9.8], [2.518, 10.473, 10.167], [6.803, 7.678, 8.351], [1.872, 5.429, 5.524], [10.202, 9.527, 8.982], [5.679, 7.827, 7.182], [4.213, 8.328, 15.038], [5.149, 3.364, 6.251], [10.038, 2.383, 5.858], [9.385, 9.998, 7.701], [8.171, 4.303, 7.679], [5.798, 0.552, 6.696], [3.798, 2.314, 9.837], [9.48, 3.697, 8.427], [8.848, 3.365, 5.318], [6.095, 6.852, 15.768], [4.233, 8.568, 6.987], [9.283, 7.805, 11.267], [9.071, 3.288, 9.93], [7.244, 10.468, 6.317], [8.555, 5.945, 5.547], [9.135, 7.288, 6.267], [1.567, 2.244, 11.06], [5.2, 2.307, 9.044], [8.223, 7.359, 7.625], [0.26, 7.228, 6.444], [1.817, 6.752, 6.48], [8.934, 8.699, 5.465], [8.104, 10.292, 15.682], [0.34, 1.741, 23.02], [4.109, 5.355, 19.293], [2.934, 3.492, 21.936], [9.185, 8.836, 18.77], [8.182, 6.991, 21.912], [0.392, 3.28, 19.364], [1.818, 5.24, 21.64], [9.874, 6.331, 15.213], [7.063, 5.242, 21.628], [9.775, 2.671, 15.927], [4.305, 3.496, 23.409], [6.747, 10.486, 23.446], [5.599, 1.74, 23.032], [8.692, 5.033, 17.594], [2.935, 6.993, 21.933], [7.011, 3.578, 18.113], [8.18, 10.491, 21.911], [1.491, 3.489, 23.457], [8.379, 10.524, 19.768], [8.82, 6.993, 19.741], [0.45, 1.763, 17.39], [5.6, 5.241, 23.029], [9.549, 3.491, 23.387], [0.344, 5.239, 23.022], [0.124, 1.636, 14.534], [7.637, 6.42, 13.879], [0.295, 10.265, 19.017], [4.344, 1.748, 21.45], [4.345, 8.742, 21.449], [6.748, 6.991, 23.443], [1.49, 6.992, 23.449], [0.901, 5.495, 18.435], [7.064, 8.741, 21.625], [9.591, 1.745, 21.431], [2.844, 1.902, 17.827], [8.73, 4.122, 14.81], [9.592, 8.745, 21.432], [2.968, 9.047, 17.477], [3.236, 3.522, 19.854], [5.601, 8.739, 23.027], [7.887, 5.928, 15.966], [6.748, 3.492, 23.445], [0.343, 8.742, 23.02], [5.96, 4.918, 19.071], [2.933, 10.494, 21.932], [4.304, 10.494, 23.404], [0.682, 4.113, 16.398], [1.489, 10.492, 23.453], [1.75, 10.69, 17.757], [7.817, 7.613, 17.41], [4.156, 1.816, 19.342], [5.774, 9.366, 18.524], [9.55, 6.992, 23.387], [4.304, 6.993, 23.409], [0.05, 7.808, 17.532], [4.047, 8.646, 19.181], [3.245, 4.594, 17.623], [9.326, 5.521, 13.287], [4.776, 7.076, 17.965], [9.657, 5.154, 19.38], [8.181, 3.492, 21.912], [9.576, 1.586, 19.154], [1.816, 1.744, 21.637], [9.592, 5.24, 21.434], [3.427, 4.446, 14.471], [1.819, 8.745, 21.639], [4.342, 5.246, 21.449], [3.172, 10.511, 19.652], [9.548, 10.497, 23.386], [7.063, 1.741, 21.634], [7.668, 4.196, 12.278], [0.375, 10.285, 14.094], [5.788, 2.071, 18.403], [0.801, 10.499, 12.207], [2.602, 8.511, 15.607], [8.563, 6.381, 11.393], [6.058, 8.002, 13.859], [8.763, 10.08, 17.139], [8.551, 2.323, 17.565], [6.191, 8.262, 17.129], [3.089, 7.01, 19.87], [1.531, 10.117, 15.768], [3.648, 3.921, 11.931], [4.907, 6.004, 12.999], [1.577, 3.547, 17.93], [4.25, 5.637, 16.024], [8.332, 3.495, 19.785], [6.675, 9.466, 15.59], [6.372, 5.783, 11.254], [6.811, 3.028, 14.326], [2.268, 6.131, 12.689], [0.551, 6.3, 16.732], [6.419, 4.301, 16.2], [2.186, 6.762, 15.988]]}, "notes_on_the_results": {"known_limit": "Where our DFT code holds a lanthanide's 4f shell in the core, it uses pslibrary's PAW files with an added f projector. That projector was set by agreement with VASP, so a repeat in VASP isn't wholly independent. "}, "run_times": ["melt and quench of 2 cells with the learned potential PET-MAD, 64 runs (166 atoms): 2,041 to 7,983 s each on 4 vCPUs (AMD EPYC, Intel Xeon).", "r²SCAN relaxation in our DFT code, 128 runs (166 atoms): 125 to 1,268 s each on 16 vCPUs (AMD EPYC, Intel Xeon).", "HSE06 single point in our DFT code, 4 runs (166 atoms): 578 to 921 s each on 16 vCPUs (AMD EPYC, Intel Xeon)."]}